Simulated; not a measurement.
{"formula": "KPbAs", "space_group": "P6_3mc", "property": "Bader charges", "method": {"name": "r²SCAN+rVV10, with Bader's analysis of the density", "program": "our DFT code", "known_error": "In our tests on over 100 crystals, our DFT code's and VASP's mean charges of an element differed by 0.01 e in the median, and by about 0.3 e at most, in perchlorates, where our DFT code's match a calculation with all the electrons."}, "notes": ["A Bader charge is not an oxidation state: in a salt it's usually smaller, and in an alloy it also counts how the atoms share the space.", "Our own script averages the atoms' charges, and gives any maximum of the density on a bond between two like atoms of a non-metal or metalloid to those atoms.", "The values leave out spin–orbit coupling.", "The remaining notes are on the crystal's structure and ground state.", "The ground state's two gaps alone don't show whether spin–orbit coupling has inverted the bands.", "Without spin–orbit coupling, the gap in r²SCAN+rVV10 of a compound of Pb, Bi or Po can be far wider than the real one, as it is in PbTe and Bi₂Te₃.", "With spin–orbit coupling a gap in r²SCAN+rVV10 is usually too narrow, unless the bands are inverted, so it needn't be nearer the real one than the gap without."], "structure": {"cell": {"a": 4.272, "c": 12.326}, "sites": [["K", "2b", "1/3", "2/3", 0], ["Pb", "2a", 0, 0, 0.2204], ["As", "2b", "1/3", "2/3", 0.3306]], "relaxed_in": "r²SCAN+rVV10", "starting_structure": "a calculated one from the Alexandria database"}, "values": {"mean_charges_e": {"K": 0.75, "Pb": 0.19, "As": -0.94}, "mean_basin_volumes_Å3": {"K": 22.8, "Pb": 38.5, "As": 36.0}}, "ground_state": {"method": "r²SCAN+rVV10", "program": "our DFT code", "energy_above_hull_meV_per_atom": 0, "magnetic_order": "none"}, "run_times": {"this_property": ["Our DFT code, r²SCAN+rVV10 single point with Bader charges (6 atoms, 243 k-points): 25 s on 4 vCPUs (Intel Xeon)."]}}